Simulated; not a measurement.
{"formula": "Ba2MnSe2F2", "space_group": "P-4m2", "property": "band gap and magnetic moments under pressure", "method": {"name": "r²SCAN, from cells of slightly less and more volume with the shape and atoms relaxed, at 0 K", "program": "dft", "known_error": "In our tests of r²SCAN on nine mostly stiff crystals without moments, the gap's dE/d ln V was on average 1.0 eV from the measured one and its dE/dP 7 meV per GPa, though a soft crystal's error per GPa can be many times that, and those tests say nothing of a magnet's slopes."}, "notes": ["The remaining notes are on the crystal's structure and ground state.", "r²SCAN can choose the wrong magnetic order, or give one to a crystal that really has none."], "caution": "Some of these results are doubtful; see the notes after them.", "values": {"gap_slope_with_pressure_meV_per_GPa": 4.2, "gap_slope_with_log_volume_eV": -0.21, "least_direct_gap_slope_with_log_volume_eV": 0.31, "log_moment_slope_with_log_volume": 0.19, "hydrostatic_bulk_modulus_GPa": 49.6}, "structure": {"cell": {"a": 4.242, "c": 9.375}, "sites": [["Ba", "2g", 0, 0.5, 0.3337], ["Mn", "1a", 0, 0, 0], ["Se", "2g", 0, 0.5, 0.8447], ["F", "1c", 0.5, 0.5, 0.5], ["F", "1d", 0, 0, 0.5]], "relaxed_in": "r²SCAN", "starting_structure": "a calculated one from the Open Quantum Materials Database"}, "ground_state": {"method": "r²SCAN", "program": "dft", "energy_above_hull_meV_per_atom": 7, "band_gap_eV": 2.41, "magnetic_order": "antiferromagnetic"}, "notes_on_the_results": {"notes": ["With 2% less and more volume (steps of 0.02 in ln V), and the shape and atoms relaxed, in the same magnetic order, the pressure changes by +1.03 and −0.95 GPa, which is a bulk modulus of 49.6 GPa. Each 1% of volume changes a by 0.25% and c by 0.49%.", "The r²SCAN gap changes by +2 meV when squeezed and by −6 meV when stretched, so dE/d ln V is −0.21 eV and dE/dP is 4.2 meV per GPa. The two sides differ, so that slope is rough.", "The least direct gap changes by −9 meV when squeezed and by +4 meV when stretched, so its dE/d ln V is 0.31 eV and its dE/dP is −6.2 meV per GPa. The two sides differ, so that slope is rough.", "The integral of the spin density's size, which is 0.68 μB per atom, changes by −0.39% when squeezed and by +0.38% when stretched, so d ln m/d ln V is 0.19.", "A slope of under 1 eV in the volume is within the method's error, so even its sign is unsure.", "The remaining notes are on the crystal's structure and ground state.", "Without a U, the gap in r²SCAN of a compound with moments on an open d shell can be several times too narrow."]}, "run_times": {"this_property": ["r²SCAN relaxation in a fixed cell, 7 runs (14 atoms, 147 k-points, spin-polarised): from 7 s (1 step) to 44 s (4 steps) on 16 vCPUs, summing to 1.9 min.", "r²SCAN single point with band energies, 3 runs (14 atoms, 147 k-points, bands at 32 k-points, spin-polarised): 11 to 30 s each on 16 vCPUs, summing to 52 s.", "Together these used 44 vCPU-minutes."]}}